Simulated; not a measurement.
{"formula": "Rb3Sr2UTe6", "space_group": "C2/m", "property": "magnetic ground state among collinear orders", "method": {"name": "r²SCAN+rVV10", "program": "dft", "known_error": "On compounds of Ce, Yb and the actinides in our tests, it told rightly whether a magnet has a net moment or is an antiferromagnet in 29 of 41, and gave moments to 30 of 43 that have no magnetic order. Its competing phases and elements may have used any of our builds. Put on one zero, their energies agreed within 0.13 meV per atom in nine of ten, but about one magnetic run in fifty ended in another state."}, "notes": ["The moments are spins alone, and a site's is that within a sphere whose radius is about 0.4 of its atom's shortest bond.", "A label such as Te1 counts that element's sites, in the structure's order.", "The values with spin–orbit coupling rest on a further run, with no atom moved and the spins started along c. All the others leave it out. A small change in an actinide's spin doesn't show that the coupling matters little.", "A partly filled 5f shell has several states in r²SCAN, and a calculation can end in one that is up to 0.1 eV per atom above the lowest, with another gap and another ranking of the magnetic orders.", "The moments on uranium are the spins alone, without the orbital moment, which opposes the spin and is usually as large or larger. The real moments on uranium, and their order, may be quite different, or they may vanish.", "With moments on an open 5f shell, the gap in r²SCAN+rVV10 was typically one to two thirds of HSE06's in our tests, both without spin–orbit coupling, which may narrow them."], "caution": "Some of these results are doubtful; see the notes after them.", "values": {"magnetic_order": "antiferromagnetic", "kind_of_order_is_decided_in_this_method": true, "net_moment_μB_per_formula_unit": 0.0, "site_moments_μB": {"U": [1.7, -1.7], "Te1": [0.08, -0.08], "Te2": [0.07, -0.07]}, "with_spin_orbit": {"sizes_of_spin_moments_μB": {"U": 1.52}}, "without_it_on_the_same_k_points": {"sizes_of_spin_moments_μB": {"U": 1.7}}, "list_of_orders": [{"order": "the ground state's order (spins opposed in half of the U–U pairs at 8.12 Å and none at 8.80 Å)", "energy_meV_per_magnetic_atom": -7.5}, {"order": "spins opposed in half of the U–U pairs at 8.12 Å and all at 8.80 Å", "energy_meV_per_magnetic_atom": -7.5}, {"order": "spins opposed in all of the U–U pairs at 8.12 Å and all at 8.80 Å", "energy_meV_per_magnetic_atom": -6.9}, {"order": "spins opposed in all of the U–U pairs at 8.12 Å and none at 8.80 Å", "energy_meV_per_magnetic_atom": -6.8}, {"order": "parallel spins", "energy_meV_per_magnetic_atom": 0}]}, "structure": {"cell": {"a": 8.129, "b": 14.054, "c": 8.801, "beta": 107.92}, "sites": [["Rb", "2a", 0, 0, 0], ["Rb", "4g", 0, 0.3245, 0], ["Sr", "4h", 0, 0.1655, 0.5], ["U", "2d", 0, 0.5, 0.5], ["Te", "4i", 0.2668, 0, 0.7098], ["Te", "8j", 0.2214, 0.347, 0.7063]], "relaxed_in": "r²SCAN+rVV10", "starting_structure": "a calculated one from the Alexandria database"}, "ground_state": {"method": "r²SCAN+rVV10", "program": "dft", "energy_above_hull_meV_per_atom": 0}, "notes_on_the_results": {"notes": ["By their coarse meshes of k-points, the list's energies can be several meV off.", "Spins are opposed in 2/3 of the U–U pairs at 8.12 Å and in none at 8.80 Å. The spins form alternating (110) layers, 6.8 Å apart. With its spins parallel, the net moment is 1.00 μB per formula unit, which counts the spin outside the spheres too.", "This is the lowest state found from seven collinear starts. The list's distances and energies, per U, are from rougher runs with fewer k-points, on the structure relaxed from parallel spins. With the full k-points, and relaxed only where that promised a gain, this state lies 6.8 meV per U below parallel spins. Relaxing this order promised next to no gain, so its structure is the one to which the parallel start relaxed. The list leaves out further states, from −2.4 up."]}}